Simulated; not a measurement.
{"formula": "Ti4CAs2N", "space_group": "P-3m1", "property": "optical response and colour of a metal", "method": {"name": "r²SCAN", "program": "dft", "known_error": "In our tests on 21 metals, its reflectance near 633 nm missed the measured one by 4 percentage points in the median, but by 19 to 28 in copper, TiN and AuAl₂, and in an earlier test by 38 in VN."}, "notes": ["The spectrum is that of independent particles, without local fields or spin–orbit coupling. The free electrons' damping isn't calculated, but taken as 0.1 eV. The transitions between bands are smeared by 0.1 eV, and their lifetimes, which would smooth peaks and dips, are left out.", "A reflectance is a flat surface's at normal incidence, and the colour is that of its mirror reflection in daylight. They and ε are means over polarisations. The film is free-standing and has that mean ε, and the sunlight is AM1.5G. The sphere is far smaller than the wavelength, and a value for a range is a mean over photon energy.", "The lowest plasmon is taken as the first energy at which ε₁ rises through zero with an ε₂ under 2, or under 5 if that zero is sharp. The strongest peak of energy loss can lie far higher. Over 8 eV ε₁ often grazes zero, so the plasmon can be many eV wide, and another zero could have counted. Its energy hasn't been tested against measurement."], "values": {"unscreened_plasma_energy_of_free_electrons_eV": 3.41, "polarisation_of_plasmon_and_onset": "none, as they are those of the mean ε", "lowest_plasmon_eV": 21.1, "interband_onset_eV": null, "reflectance_percent": {"450 nm": 47, "550 nm": 50, "633 nm": 51, "650 nm": 51}, "permittivity_at_633_nm": {"ε1": 3.3, "ε2": 20}, "interband_ε2": {"0.5 eV": 49, "0.75 eV": 37, "1 eV": 31, "1.25 eV": 27, "1.5 eV": 23, "2 eV": 20, "3 eV": 16, "5 eV": 9.9}, "colour_CIELAB": {"L*": 76, "a*": 1, "b*": 2, "C*": 2}, "sunlight_absorbed_by_an_opaque_piece_percent": 46, "daylight_through_a_10_nm_film_percent": 25, "width_of_hyperbolic_range_eV": 0.0, "absorption_of_a_small_sphere_in_water_um2_per_um3": {"400 to 700 nm": 14, "700 to 1350 nm": 5.6}, "mean_interband_ε2_from_800_to_2500_nm": 32}, "structure": {"cell": {"a": 3.201, "c": 11.757}, "sites": [["Ti", "2d", "1/3", "2/3", 0.0964], ["Ti", "2d", "1/3", "2/3", 0.408], ["C", "1a", 0, 0, 0], ["As", "2d", "1/3", "2/3", 0.7469], ["N", "1b", 0, 0, 0.5]], "relaxed_in": "r²SCAN", "starting_structure": "a calculated one, made by putting other elements into a structure from the Materials Project or the Crystallography Open Database and relaxing it with the learned potential PET-OMat"}, "ground_state": {"method": "r²SCAN", "program": "dft", "energy_above_hull_meV_per_atom": 60, "magnetic_order": "none"}, "notes_on_the_results": {"notes": ["The mean ε₁ first rises through zero at 0.98 eV, but with an ε₂ of 32 that is too damped to count as a plasmon. The lowest zero that is sharp, or has little loss, is the plasmon at 21.10 eV.", "The mean ε₂ of the transitions between bands is already over 1 at 0.3 eV, the lowest energy that is looked at, so no onset is given. A clear window, in which it stays under 1 just above the plasmon, is looked for only where the plasmon lies under 5 eV.", "At 633 nm, depending on the polarisation, it reflects 50% across c and 54% along c, a contrast of 4 points.", "The absorption of a small sphere of it in water has no strong, clear peak between 0.5 and 5 eV, but rises to 46 μm² per μm³ by 5 eV. The sphere's plasmon needs ε₁ near −3.5 and a small ε₂.", "From 2.24 eV to 3.11 eV, ε₁ is negative for one polarisation and positive for another, and that is the widest of several such stretches. But to count as hyperbolic it has to be larger in size than ε₂ in both, and no such range is 0.05 eV wide. Within that stretch it comes nearest at 2.56 eV, where ε is 5.2 + 15i across c and −2.1 + 17i along c."]}, "run_times": {"this_property": ["r²SCAN single point with independent-particle optics (8 atoms, 784 k-points, 98 bands, k·p interpolation between the k-points): 66 s on 4 vCPUs (AMD EPYC)."]}}